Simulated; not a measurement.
{"formula": "K2CaSnSe4", "space_group": "I-42m", "property": "spin–orbit splittings at the band edges", "method": {"name": "r²SCAN with spin–orbit coupling", "program": "dft", "known_error": "In our tests on 11 semiconductors with no atom heavier than tellurium, r²SCAN's split-off energies were typically 5% under the measured ones (in Carrier and Wei, arXiv:cond-mat/0403409), while its gaps are usually too narrow, and its spin splittings have had only one test against measurement (Sakano et al., arXiv:1205.3005)."}, "notes": ["The bands, and so the gap, were made self-consistent with spin–orbit coupling, with no atom moved.", "Coordinates of k are in the reciprocal axes of the conventional cell.", "The remaining notes are on the crystal's structure and ground state.", "The gap in r²SCAN+rVV10 is typically 20 to 30% too narrow, by our tests."], "structure": {"cell": {"a": 7.968, "c": 7.231}, "sites": [["K", "4c", 0, 0.5, 0], ["Ca", "2a", 0, 0, 0], ["Sn", "2b", 0, 0, 0.5], ["Se", "8i", 0.1794, 0.1794, 0.2846]], "relaxed_in": "r²SCAN+rVV10", "starting_structure": "a calculated one from the Alexandria database"}, "values": {"r²SCAN_gap_without_the_coupling_eV": 2.39, "r²SCAN_gap_with_the_coupling_eV": 2.36, "valence_top_at": "near k = (0.96, 0, 0.01)", "conduction_bottom_at": "Γ", "valence_split_off_energy_eV": 0.2, "valence_spin_splitting_meV": 11, "valence_spin_splitting_coefficient_α_eV_Å": 0.17, "conduction_spin_splitting_meV": 0, "conduction_spin_splitting_coefficient_α_eV_Å": "under 0.05"}, "ground_state": {"method": "r²SCAN+rVV10", "program": "dft", "energy_above_hull_meV_per_atom": 32, "magnetic_order": "none"}, "notes_on_the_results": {"notes": ["Without the coupling, the valence edge at the zone-boundary point k = (1, 0, 0) has three levels within 93 meV. With it, the second pair of levels there lies 52 meV lower than the first, and the third 236 meV lower. That fits one threefold level which the crystal field has split, with a split-off energy of 199 meV, though the levels' orbitals weren't examined.", "Without the coupling, the conduction edge isn't a threefold level that lies clear of the other bands, so it gets no split-off energy.", "Spins at the valence edge: the band's two branches lie 11 meV apart. The edge lies 0.035 Å⁻¹ from the zone-boundary point k = (1, 0, 0), where time reversal makes them meet, and 1.1 meV higher than the band there. Near that point they part by 2αk, with a linear coefficient α of 0.17 eV Å across [0 0 1] and next to nothing along it. The spins turn the opposite way to k as k goes round the point, in Dresselhaus's pattern. Their component along any one axis makes up at most 50% of their squared length, with each direction of k weighted by its splitting squared. Rashba's pattern makes up 0% of the spins' squared length, with the same weights.", "Spins at the conduction edge: the band's two branches lie within 1 meV of each other. Near Γ they have no splitting that is linear in k, or one with a coefficient under 0.05 eV Å. The fit gives about 0.012, which is too small to be resolved here."]}, "run_times": {"this_property": ["r²SCAN single point, 2 runs (8 atoms): 8 s (45 k-points) and 15 s (192 k-points) on 4 vCPUs (Intel Xeon).", "r²SCAN single point with band energies, 2 runs (8 atoms, 45 k-points): 14 s (bands at 19 k-points) and 17 s (bands at 34 k-points) on 4 vCPUs (Intel Xeon).", "r²SCAN+SOC single point with band energies (8 atoms, 45 k-points, with a search for the band edges over many further k-points): 33 s on 16 vCPUs (Intel Xeon).", "Together these used 12 vCPU-minutes."]}}